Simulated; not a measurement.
{"formula": "AgGa(SO4)2", "space_group": "C2/m", "property": "electronic permittivity and Born charges", "method": {"name": "HSE06 perturbation theory, with the ions held, on the structure from r²SCAN", "program": "dft", "known_error": "In our tests of HSE06 on 19 crystals without moments, the electronic permittivity was typically 2% from the measured one, and at worst 35% too low."}, "notes": ["The indices and the reflectance, at normal incidence, hold well below the gap and above the vibrations, and the polarisability is by Clausius and Mossotti's relation. A single permittivity is a mean over directions, and the single index and the reflectance follow from the mean electronic permittivity. The principal indices are listed lowest first, and the birefringence is their spread.", "Tensors have x along a and y in the plane of a and b, and a Born tensor is that of the atom at its site's listed position, with a row for each direction of the field. An element's sites are numbered in the structure's order.", "The structure's stability wasn't tested in HSE06.", "The remaining notes are on the crystal's structure and ground state.", "r²SCAN puts Cu's and Ag's filled d levels too high, so such a compound's gap is typically 0.8 to 1.5 eV too narrow, and can close."], "values": {"electronic_permittivity": 2.73, "refractive_index": 1.65, "principal_refractive_indices": [1.634, 1.662, 1.665], "birefringence": 0.031, "reflectance_below_the_gap": 0.061, "electronic_polarisability_Å3_per_formula_unit": 12.9, "electronic_permittivity_tensor": [[2.73, 0, -0.05], [0, 2.76, 0], [-0.05, 0, 2.71]], "born_charges_e": [{"site": "Ag", "mean": 1.44, "tensor": [[1.42, 0, 0.04], [0, 1.28, 0], [-0.23, 0, 1.62]]}, {"site": "Ga", "mean": 3.62, "tensor": [[3.72, 0, -0.6], [0, 3.88, 0], [0.47, 0, 3.26]]}, {"site": "S", "mean": 3.86, "tensor": [[3.8, 0, 0.25], [0, 4.2, 0], [-0.22, 0, 3.57]]}, {"site": "O1", "mean": -1.6, "tensor": [[-2.21, 0, -0.92], [0, -1.0, 0], [-0.77, 0, -1.61]]}, {"site": "O2", "mean": -1.36, "tensor": [[-1.35, 0, 0.49], [0, -0.96, 0], [0.53, 0, -1.76]]}, {"site": "O3", "mean": -1.71, "tensor": [[-1.41, -0.86, 0.23], [-0.85, -2.41, 0.3], [0.17, 0.33, -1.32]]}]}, "structure": {"cell": {"a": 7.945, "b": 5.131, "c": 7.265, "beta": 91.77}, "sites": [["Ag", "2a", 0, 0, 0], ["Ga", "2c", 0, 0, 0.5], ["S", "4i", 0.3608, 0, 0.7129], ["O", "4i", 0.2386, 0, 0.5553], ["O", "4i", 0.2874, 0, 0.8919], ["O", "8j", 0.0291, 0.2645, 0.3056]], "relaxed_in": "r²SCAN", "starting_structure": "a calculated one from the Materials Project"}, "ground_state": {"method": "r²SCAN", "program": "dft", "energy_above_hull_meV_per_atom": 0, "magnetic_order": "none"}, "run_times": {"this_property": ["HSE06 single point (12 atoms, 18 k-points): 9 s on 16 vCPUs (AMD EPYC).", "HSE06 DFPT permittivity and Born charges with their ground state (12 atoms, 18 k-points, further k-points of its own for the field's response): 31 s on 16 vCPUs (AMD EPYC).", "Together these used 11 vCPU-minutes."]}}